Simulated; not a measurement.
{"fragment": "SiF2I2", "formula": "SiF2I2", "face": "NbSi₂(10-12)", "about": "Part of a network of reactions for the thermal atomic layer deposition of NbSi2 on itself. The slab was cut from the crystal at rev-vdW-DF2's lattice (a = 4.810, c = 6.607 Å), and is 7.6 Å thick, with its lowest 52% of atoms held and Si outermost. In rev-vdW-DF2 it had the lowest surface energy, by only 1 to 3%, of 24 endings of 6 low-index faces that aren't polar, each in its smallest cell, at chemical potentials midway between those of the film's equilibria with its two neighbouring solids. In rev-vdW-DF2's tests of this slab with Cl, CO and an adatom, a finer k-mesh than the energies' moved an energy of adsorption by up to 0.006 eV (0.5%), a wider cell (where the site was the same) by 0.01 eV (1.0%), and more held layers by 0.03 eV (2.5%), where the percentages are of those energies' mean size.", "method": "Plane-wave PAW DFT. rev-vdW-DF2 made the structures and vibrations, from starts that learned potentials proposed, and r²SCAN+rVV10, optB88-vdW and RPBE are single points on those structures. optB88-vdW is close kin to rev-vdW-DF2, so their agreement shows little, and RPBE has no dispersion, so it binds large fragments too weakly. A star marks what is adsorbed. Each fragment is alone in its cell on a clean face, where a film that grows is crowded and rough. Energies are electronic, with no zero-point energy unless they say so. The slab is Nb27Si60, with its lowest 45 atoms held, in a cell of 1.53 nm² by 25 Å, with a dipole correction. Its k-mesh is 2×2 shifted for structures and 3×3 shifted for energies, which are extrapolated from a Gaussian smearing of 0.2 eV. Each energy had a search for lower electronic states. rev-vdW-DF2's also tested for a magnet, and the other methods have spin only where it found one. Free molecules and solids were relaxed in rev-vdW-DF2 too, in cells and meshes of their own, and each method has one cutoff for them and the slab. Atoms count as bonded within 1.22 times the sum of their covalent radii plus 0.1 Å, and hollows of different stacking aren't told apart. Wavenumbers are with the slab held still, so by the reduced mass the stretch of a bond to one of its atoms is too low, by up to about half where that atom is much the lighter.", "search": "The learned potential PET-MAD relaxed 112 starts, which were made by bringing the free molecule down onto the face, so a form that lies behind a barrier isn't among them. It then tried 96 changes to the lowest. Another learned potential relaxed 144 more starts. DFT relaxed 5 of the proposed structures.", "known_errors": ["Against 9 binding energies of H, O and small molecules on Ru, Rh and Ir, derived from measurements, the mean absolute error was 0.33 eV (29% of the mean size) in rev-vdW-DF2, 0.49 (43%) in r²SCAN+rVV10, 0.33 (29%) in optB88-vdW and 0.29 (25%) in RPBE. In rev-vdW-DF2, all of them were too strong. RPBE's error is mostly that of NH₃ and two alkanes, which it binds too weakly or not at all. In rev-vdW-DF2, 7 differences between them of over 0.2 eV (0.61 on average) were 25% off, and 100% had the right sign. So rev-vdW-DF2 missed our pass mark (0.2 eV and 25%, with differences under 50% off and 85% right in sign). Trends between faces are barely tested. No measured case had a halogen, a precursor or a large ligand, or was on Mo or a compound.", "A random 75 early fragments were searched again, about three times as hard and from another seed. In rev-vdW-DF2 that found a state over 0.1 eV lower (3% of a mean formation energy) in 6 of them, by at most 0.8 eV. The larger ones among them had had about 50 to 65 starts on PET-MAD, where later ones have 112."], "first_starts_that_became_something_else_on_PET-MAD": {"SiF2I* + I*": 1}, "adsorption_energy_eV": {"reaction": "SiF2I2(g) → SiF2I2*", "rev-vdW-DF2": -0.55, "r²SCAN+rVV10": -0.54, "optB88-vdW": -0.6, "RPBE": 0.3, "range": "0.90 eV, 181% of their mean size (0.06 eV without RPBE)", "signs": "differ, but only by RPBE's"}, "formation_energy_eV": {"reaction": "2 HF(g) + SiH4(g) + 2 HI(g) → SiF2I2* + 4 H2(g)", "rev-vdW-DF2": -4.31, "r²SCAN+rVV10": -4.53, "optB88-vdW": -4.5, "RPBE": -3.07, "range": "1.46 eV, 36% of their mean size (0.22 eV without RPBE)", "signs": "agree"}, "desorption": {"about": "Whole, by detailed balance with an ideal gas, assuming that every collision sticks with no barrier, on 15 sites a nm². It may react sooner. The adsorbate's atoms vibrate harmonically on a rigid slab, with imaginary modes and those under 50 cm⁻¹ raised to that, which understates the entropy of what is loosely bound.", "°C": [200, 300, 400], "rev-vdW-DF2_zero_point_change_on_adsorbing_eV": 0.01, "free_energy_of_adsorption_at_10_Pa_eV": {"rev-vdW-DF2": [0.76, 1.02, 1.27], "r²SCAN+rVV10": [0.77, 1.03, 1.28], "optB88-vdW": [0.71, 0.96, 1.22]}, "log10_rate_constant_per_s": {"rev-vdW-DF2": [11.7, 12.6, 13.1], "r²SCAN+rVV10": [11.9, 12.7, 13.2], "optB88-vdW": [11.2, 12.1, 12.7], "range": [0.7, 0.6, 0.5]}, "unbound_at_this_structure_or_too_weakly_bound_for_a_rate_in": ["RPBE"]}, "in_rev-vdW-DF2": {"bonded": "I to 1 Nb", "bonds_to_the_slab_Å": {"I4–Nb(s)": [3.05]}, "own_bonds_Å": {"F1–Si2": 1.59, "Si2–F3": 1.59, "Si2–I4": 2.51, "Si2–I5": 2.43}, "bader_charge_e": -0.04, "bader_charges_e": {"F1": -0.85, "Si2": 2.42, "F3": -0.84, "I4": -0.33, "I5": -0.44}, "work_function_eV": {"clean": 4.98, "with_it": 4.79}, "d_band_centre_of_the_bonded_atoms_when_clean_eV": 0.64, "largest_move_of_a_slab_atom_Å": 0.11, "wavenumbers_cm-1": "9 23 27 31 40 62 86 144 163 174 199 338 417 831 911", "poses_and_their_eV_above_it_on_the_structures_mesh": [["I to 1 Nb", 0.0], ["I to 1 Nb", 0.02], ["I to 1 Nb", 0.05], ["no bond to the slab", 0.06], ["no bond to the slab", 0.1]], "structure_Å": "F1 0.00 0.00 3.43; Si2 -0.34 -1.54 3.68; F3 -0.71 -1.69 5.22; I4 -2.36 -2.20 2.35; I5 1.60 -2.90 3.14; Nb(s) -1.85 -2.29 -0.65"}, "run_times": ["a search for a fragment's poses with the learned potential PET-MAD (92 atoms): 730 s on 16 vCPUs (Intel Xeon).", "relaxations with a learned potential, and not DFT (92 atoms): 22 s on one shared H100.", "rev-vdW-DF2 relaxation of a slab, 6 runs (87 to 92 atoms): 33 to 351 s each on 16 vCPUs (AMD EPYC, Intel Xeon).", "rev-vdW-DF2 single point on a slab, with a search for lower electronic states, 3 runs (87 to 92 atoms): 16 to 429 s each on 16 vCPUs (AMD EPYC).", "r²SCAN+rVV10 single point on a slab, with a search for lower electronic states, 2 runs (87 to 92 atoms): 89 to 133 s each on 16 vCPUs (AMD EPYC).", "optB88-vdW single point on a slab, with a search for lower electronic states, 2 runs (87 to 92 atoms): 48 to 52 s each on 16 vCPUs (AMD EPYC).", "RPBE single point on a slab, with a search for lower electronic states, 2 runs (87 to 92 atoms): 24 to 82 s each on 16 vCPUs (AMD EPYC, Intel Xeon).", "rev-vdW-DF2 force constants of an adsorbate by finite differences in the DFT code (92 atoms): 366 s on 16 vCPUs (AMD EPYC)."]}